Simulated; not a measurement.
{"formula": "Ca3Ag3Au", "space_group": "R-3", "property": "relaxed structure and formation energy", "method": {"name": "r²SCAN", "program": "dft", "known_error": "On alloys and other crystals with few anions or none in our tests, it missed measured formation enthalpies by 0.05 eV per atom and volumes by 1.5% on average. Its competing phases and elements may have used any of our builds. Put on one zero, their energies agreed within 0.13 meV per atom in nine of ten, but about one magnetic run in fifty ended in another state."}, "notes": ["A learned potential took the relaxation's first steps, and DFT finished it. No distortion of lower symmetry was looked for, except any that an order of spins or orbitals brings, so the crystal may be unstable against one.", "The values with spin–orbit coupling rest on a further run, with no atom moved. All the others leave it out.", "The hull is built from a list of measured and predicted phases of these elements, in the same method. Most of those were relaxed by a learned potential and then loosely by DFT, which in a few left the potential's cell as it was.", "In our tests the cohesive energies of 22 transition metals missed by 0.4 eV per atom on average, and a compound carries its elements' errors in proportion.", "The states at the Fermi level are averaged over about 0.1 eV.", "A label such as Au1 counts that element's sites, in the structure's order.", "The formation energy is relative to fcc Ca, fcc Ag and fcc Au.", "Our list of phases has no other structure of this formula, so none was compared."], "structure": {"cell": {"a": 13.967, "c": 6.036}, "sites": [["Ca", "18f", 0.0464, 0.2042, 0.2408], ["Ag", "18f", 0.0474, 0.4387, 0.3944], ["Au", "3a", 0, 0, 0], ["Au", "3b", 0, 0, 0.5]], "relaxed_in": "r²SCAN", "before_relaxation": {"source": "a calculated one, made by putting other elements into a structure from the Materials Project or the Crystallography Open Database and relaxing it with the learned potential PET-OMat", "space_group": "R-3", "cell": {"a": 14.028, "c": 6.191}, "sites": [["Ca", "18f", 0.0446, 0.203, 0.2416], ["Ag", "18f", 0.0497, 0.44, 0.3918], ["Au", "3a", 0, 0, 0], ["Au", "3b", 0, 0, 0.5]]}}, "values": {"formation_energy_eV_per_atom": -0.413, "energy_above_hull_meV_per_atom": 42, "cohesive_energy_eV_per_atom": 3.02, "band_gap_eV": 0.0, "states_at_fermi_level_per_eV_per_atom": 0.39, "unenhanced_sommerfeld_coefficient_mJ_per_K2_per_mol_of_atoms": 0.92, "density_g_per_cm3": 6.26, "volume_Å3_per_atom": 24.28, "magnetic_order": "none", "formation_energy_with_spin_orbit_eV_per_atom": -0.411, "band_gap_with_spin_orbit_eV": 0.0, "states_at_fermi_level_with_spin_orbit_per_eV_per_atom": 0.39, "dimensions_of_bonding": 3, "is_polar": false, "nearest_neighbours_Å": {"Ag–Ag": 2.93, "Ca–Ag": 2.96, "Ca–Au": 2.97, "Au–Au": 3.02}, "neighbours": {"Ca": "7 Ag at 2.96 to 3.43 Å, 2 Au at 2.97 and 3.03 Å and 1 Ca at 3.66 Å", "Ag": "3 Ag (1 at 2.93 and 2 at 2.99 Å) and 7 Ca at 2.96 to 3.43 Å", "Au1": "6 Ca at 2.97 Å and 2 Au at 3.02 Å", "Au2": "2 Au at 3.02 Å and 6 Ca at 3.03 Å"}, "shortest_distances_of_other_pairs_Å": {"Ag–Au": 3.91}, "lowest_mixture_of_other_formulas": [{"formula": "Ca2AgAu", "space_group": "Pmc2_1", "share_of_atoms": 0.571, "formation_energy_eV_per_atom": -0.586, "structure_is_from": "OQMD"}, {"formula": "CaAg2", "space_group": "Imma", "share_of_atoms": 0.429, "formation_energy_eV_per_atom": -0.28, "structure_is_from": "the Materials Project"}], "energy_above_that_mixture_meV_per_atom": 42}, "notes_on_the_results": {"notes": ["No lower state came from starting with parallel spins."]}, "run_times": {"relaxation_and_ground_state": ["The learned potential PET-MAD, first guess at the structure, which DFT may not use (14 atoms): 15 s on 4 vCPUs (AMD EPYC).", "r²SCAN single point, 2 runs (14 atoms): 8 s (112 k-points, light settings) and 12 s (32 k-points, spin-polarised) on 4 vCPUs (AMD EPYC).", "r²SCAN single point, 3 runs (14 atoms): from 9 s to 19 s (both of those: 112 k-points, spin-polarised, light settings) on 16 vCPUs, summing to 40 s.", "r²SCAN relaxation (14 atoms, 128 k-points, 4 steps): 12 s on 16 vCPUs (AMD EPYC).", "r²SCAN single point with band energies (14 atoms, 135 k-points, bands at 133 k-points): 14 s on 16 vCPUs (AMD EPYC).", "r²SCAN single point with density of states (14 atoms, 80 k-points, 640-point k-mesh for the density of states): 18 s on 16 vCPUs (AMD EPYC).", "r²SCAN+SOC single point with density of states (14 atoms, 80 k-points, 640-point k-mesh for the density of states): 49 s on 16 vCPUs (AMD EPYC).", "Together these used 38 vCPU-minutes."]}}